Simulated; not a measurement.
{"formula": "V2.25Mo0.75B2", "space_group": "P4/mbm", "property": "random alloy", "of": {"alloy": "(V1-xMox)3B2", "x": 0.25}, "method": {"name": "r²SCAN on a special quasirandom cell of 60 atoms, at 0 K and without the entropy of mixing", "program": "The DFT code, and icet 4.0 for the arrangement", "known_error": "We have no test on such alloys, and in our tests on eight alloys of two metals, the mixing energy missed the measured or fitted one by 17 meV per atom on average, and by 48 in Cu–Au."}, "notes": ["Neither end member was found to have moments, and the cell was calculated without spin.", "Mo is spread evenly over 2 kinds of site, though real atoms may prefer one.", "The formation energy is relative to bcc V, bcc Mo and α-rhombohedral B.", "Our list of phases has no other structure of this formula, so none was compared."], "structure": {"cell": {"a": 5.781, "c": 3.049}, "sites": [[{"V": 0.75, "Mo": 0.25}, "2a", 0, 0, 0], [{"V": 0.75, "Mo": 0.25}, "4h", 0.1777, 0.6777, 0.5], ["B", "4g", 0.389, 0.889, 0]], "relaxed_in": "r²SCAN", "starting_structure": "one between the relaxed V3B2 and Mo3B2, both begun in the structure of V3B2, which is a measured one from the Crystallography Open Database"}, "values": {"mixing_energy_meV_per_atom": -32.2, "interaction_parameter_eV_per_shared_site": -0.286, "formation_energy_eV_per_atom": -0.729, "density_g_per_cm3": 6.79, "volume_Å3_per_atom": 10.19, "volume_above_vegards_law_percent": 0.3}, "ground_state": {"method": "r²SCAN", "program": "dft", "energy_above_hull_meV_per_atom": 26}, "notes_on_the_results": {"notes": ["Among measured and predicted phases the hull is of VB (Cmcm), V2Mo7 (P-3m1) and VMo2 (I4/mmm), and lies 58 meV per atom below the end members in this structure, from which the mixing energy is taken.", "The mixing energy takes the end members on the cell's own k-points, and would be −32.4 meV per atom with them on their usual meshes. In our tests on small cells of metals, the k-points left errors of up to 4 meV per atom in the mixing energy.", "The structure is the supercell's average, in V3B2's symmetry, and the atoms lie up to 0.06 Å from its sites. A learned potential took the relaxation's first steps, and DFT finished it."]}, "run_times": {"this_property": ["r²SCAN single point, 15 runs: from 5 s (10 atoms, 80 k-points, spin-polarised) to 17 s (10 atoms, 288 k-points, spin-polarised, light settings) on 4 vCPUs (AMD EPYC), summing to 2.5 min.", "r²SCAN single point, 3 runs: from 20 s (10 atoms, 1,008 k-points) to 3.3 min (60 atoms, 168 k-points) on 16 vCPUs (AMD EPYC), summing to 4.0 min.", "r²SCAN relaxation, 2 runs (10 atoms): 7 s (350 k-points, 5 steps) and 8 s (400 k-points, 6 steps) on 4 vCPUs (AMD EPYC).", "r²SCAN relaxation (60 atoms, 80 k-points, 5 steps): 2.8 min on 16 vCPUs (AMD EPYC).", "r²SCAN single point with band energies, 2 runs (10 atoms): 6 s (448 k-points, bands at 213 k-points) and 8 s (400 k-points, bands at 198 k-points) on 16 vCPUs (AMD EPYC).", "The learned potential PET-MAD, first guess at the structure, which DFT may not use (10 atoms): 14 s on 4 vCPUs (AMD EPYC).", "The learned potential PET-MAD, relaxations of the shaken end members, with the choice of their supercell (60 atoms): 29 s on 4 vCPUs (AMD EPYC).", "icet and the learned potential PET-MAD, search for a special quasirandom structure, and its relaxation to start DFT from (60 atoms): 51 s on 4 vCPUs (AMD EPYC).", "Together these used 2.1 vCPU-hours.", "Its runs, timed or not, include those on its pure end members."]}}